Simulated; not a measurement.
{"formula": "Ac6TcO12", "space_group": "R-3", "property": "relaxed structure and formation energy", "method": {"name": "r²SCAN", "program": "dft", "known_error": "On oxides and halides in our tests, it missed measured formation enthalpies by 0.07 eV per atom and volumes by 1% on average."}, "notes": ["A learned potential took the relaxation's first steps, and DFT finished it. No distortion of lower symmetry was looked for, except any that an order of spins or orbitals brings, so the crystal may be unstable against one.", "The values with spin–orbit coupling rest on a further run, with no atom moved and the spins started along c. All the others leave it out.", "The hull is built from a list of measured and predicted phases of these elements, in the same method. Most of those were relaxed by a learned potential and then loosely by DFT, which in a few left the potential's cell as it was.", "In our tests the cohesive energies of 22 transition metals missed by 0.4 eV per atom on average, and a compound carries its elements' errors in proportion.", "The density takes Tc's mass number as 98.", "A label such as O1 counts that element's sites, in the structure's order.", "The formation energy is relative to fcc Ac, hcp Tc and O₂ molecules.", "Our list of phases has no other structure of this formula, so none was compared.", "Technetium and actinium have no stable isotopes, so this crystal is radioactive.", "r²SCAN can choose the wrong magnetic order, or give one to a crystal that really has none."], "caution": "Some of these results are doubtful; see the notes after them.", "structure": {"cell": {"a": 10.623, "c": 10.237}, "sites": [["Ac", "18f", 0.0502, 0.2562, 0.6512], ["Tc", "3a", 0, 0, 0], ["O", "18f", 0.0396, 0.1711, 0.8974], ["O", "18f", 0.0409, 0.2291, 0.4064]], "relaxed_in": "r²SCAN", "before_relaxation": {"source": "a calculated one from the Alexandria database", "space_group": "R-3", "cell": {"a": 10.667, "c": 10.285}, "sites": [["Ac", "18f", 0.0494, 0.256, 0.6507], ["Tc", "3a", 0, 0, 0], ["O", "18f", 0.039, 0.1724, 0.8961], ["O", "18f", 0.0401, 0.2287, 0.406]]}}, "values": {"formation_energy_eV_per_atom": -3.205, "energy_above_hull_meV_per_atom": 28, "cohesive_energy_eV_per_atom": 6.44, "band_gap_eV": 0.28, "gap_is_direct": false, "least_direct_gap_eV": 0.35, "density_g_per_cm3": 8.23, "volume_Å3_per_atom": 17.55, "magnetic_order": "ferromagnetic", "kind_of_order_is_decided_in_this_method": false, "net_moment_μB_per_formula_unit": 1.0, "formation_energy_with_spin_orbit_eV_per_atom": -3.204, "band_gap_with_spin_orbit_eV": 0.26, "dimensions_of_bonding": 3, "is_polar": false, "nearest_neighbours_Å": {"Tc–O": 1.95, "Ac–O": 2.42}, "neighbours": {"Ac": "7 O at 2.42 to 2.84 Å", "Tc": "6 O at 1.95 Å [TcO₆ octahedron, angles 86 to 94°]", "O1": "1 Tc at 1.95 Å and 3 Ac (1 at 2.66, 1 at 2.73 and 1 at 2.84 Å)", "O2": "4 Ac at 2.42 to 2.52 Å"}, "shortest_distances_of_other_pairs_Å": {"Ac–Tc": 3.87, "Ac–Ac": 3.88}, "lowest_mixture_of_other_formulas": [{"formula": "Ac2O3", "space_group": "P-3m1", "share_of_atoms": 0.526, "formation_energy_eV_per_atom": -3.6, "structure_is_from": "the Materials Project"}, {"formula": "Ac3Tc2O10", "space_group": "C2/m", "share_of_atoms": 0.263, "formation_energy_eV_per_atom": -2.751, "structure_is_by_analogy": true}, {"formula": "Ac3TcO8", "space_group": "Cmcm", "share_of_atoms": 0.21, "formation_energy_eV_per_atom": -2.922, "structure_is_by_analogy": true}], "energy_above_that_mixture_meV_per_atom": 28}, "notes_on_the_results": {"notes": ["Through its 7 O, Ac shares edges with 8 Ac and 1 Tc, and corners with 2 Ac and 1 Tc. Through its 6 O, Tc shares edges with 6 Ac, and corners with 6 Ac.", "The magnetic order is undecided, since the lowest states are too close to rank with confidence. The spins lie 7.0 Å or more apart and hardly couple, so they would be paramagnetic at all but the lowest temperatures.", "The gap depends on the order: in r²SCAN and on the same k-points, another state, with opposed spins and no net moment, has a gap that is 0.07 eV wider.", "The band gap is indirect, from Γ to the zone-boundary point k = (0, 1, 0.5). Both edges of the gap belong to the majority spin. The least direct gap within one spin lies at Γ. Here k is in the reciprocal axes of the conventional cell.", "Spin–orbit coupling changes the gap by at most a third, and on average narrows the direct gaps by under a third of the least one, so the bands are taken not to be inverted by it.", "Without a U, the gap in r²SCAN of a compound with moments on an open d shell can be several times too narrow."]}, "run_times": {"relaxation_and_ground_state": ["The learned potential PET-MAD, first guess at the structure, which DFT may not use (19 atoms): 21 s on 4 vCPUs (AMD EPYC).", "r²SCAN single point, 2 runs (19 atoms): 38 s (4×4×4 k-mesh, light settings) and 59 s (54 k-points, spin-polarised) on 4 vCPUs (Intel Xeon).", "r²SCAN single point, 6 runs (spin-polarised): from 14 s (19 atoms, 4×4×4 k-mesh, light settings) to 2.3 min (38 atoms, 64 k-points) on 16 vCPUs (Intel Xeon), summing to 6.3 min.", "r²SCAN relaxation (19 atoms, 81 k-points, spin-polarised, 8 steps): 2.6 min on 16 vCPUs (Intel Xeon).", "r²SCAN single point with band energies, 3 runs (19 atoms, spin-polarised): from 27 s (54 k-points, bands at 14 k-points) to 62 s (128 k-points, bands at 80 k-points) on 16 vCPUs (Intel Xeon), summing to 2.4 min.", "r²SCAN+SOC single point with band energies, 2 runs (19 atoms, 54 k-points): 4.6 min (bands at 14 k-points) and 9.1 min (with a search for the band edges over many further k-points) on 16 vCPUs (Intel Xeon).", "Together these used 6.8 vCPU-hours."]}}